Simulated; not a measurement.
{"formula": "Tl2PaNpSe4", "space_group": "P2/m", "property": "magnetic ground state among collinear orders", "method": {"name": "r²SCAN+rVV10", "program": "dft", "known_error": "On compounds of Ce, Yb and the actinides in our tests, it told rightly whether a magnet has a net moment or is an antiferromagnet in 29 of 41, and gave moments to 30 of 43 that have no magnetic order."}, "notes": ["The moments are spins alone, and a site's is that within a sphere whose radius is about 0.4 of its atom's shortest bond.", "A label such as Se2 counts that element's sites, in the structure's order.", "The values with spin–orbit coupling rest on a further run, with no atom moved and the spins started along c. All the others leave it out. A small change in an actinide's spin doesn't show that the coupling matters little.", "Few compounds of Pa have been made, so a missing competing phase is likelier than usual.", "A partly filled 5f shell has several states in r²SCAN, and a calculation can end in one that is up to 0.1 eV per atom above the lowest, with another gap and another ranking of the magnetic orders.", "The moments on protactinium and neptunium are the spins alone, without the orbital moment, which opposes the spin and is usually as large or larger. The real moments on protactinium and neptunium, and their order, may be quite different, or they may vanish.", "r²SCAN puts the filled 5f levels of protactinium and neptunium too high and the empty ones too low, which can close a gap.", "r²SCAN+rVV10 can give a metal moments that are too large, or that the real one lacks, and can choose the wrong order."], "caution": "Some of these results are doubtful; see the notes after them.", "values": {"magnetic_order": "antiferromagnetic", "kind_of_order_is_decided_in_this_method": false, "net_moment_μB_per_formula_unit": 0.0, "site_moments_μB": {"Pa": [1.27, -1.27], "Np": [3.8, -3.8], "Se2": [0.04, -0.04]}, "with_spin_orbit": {"sizes_of_spin_moments_μB": {"Pa": 1.15, "Np": 3.65}}, "without_it_on_the_same_k_points": {"sizes_of_spin_moments_μB": {"Pa": 1.27, "Np": 3.8}}, "list_of_orders": [{"order": "parallel spins", "energy_meV_per_magnetic_atom": 0}, {"order": "the ground state's order (spins opposed in none of the Pa–Pa pairs at 4.13 Å, none of the Np–Pa pairs at 4.18 Å and all of the Pa–Pa pairs at 8.17 Å)", "energy_meV_per_magnetic_atom": 0.0}, {"order": "spins opposed in none of the Pa–Pa pairs at 4.13 Å, none of the Np–Pa pairs at 4.18 Å and half of the Pa–Pa pairs at 8.17 Å", "energy_meV_per_magnetic_atom": 0.1}, {"order": "spins opposed in all of the Pa–Pa pairs at 4.13 Å, half of the Np–Pa pairs at 4.18 Å and none of the Pa–Pa pairs at 8.17 Å", "energy_meV_per_magnetic_atom": 98}, {"order": "Np opposed to Pa (spins opposed in none of the Pa–Pa pairs at 4.13 Å, all of the Np–Pa pairs at 4.18 Å and none of the Pa–Pa pairs at 8.17 Å)", "energy_meV_per_magnetic_atom": 109}]}, "structure": {"cell": {"a": 7.277, "b": 4.135, "c": 8.168, "beta": 106.6}, "sites": [["Tl", "1a", 0, 0, 0], ["Tl", "1e", 0.5, 0.5, 0], ["Pa", "1f", 0, 0.5, 0.5], ["Np", "1g", 0.5, 0, 0.5], ["Se", "2m", 0.2347, 0, 0.7128], ["Se", "2n", 0.2567, 0.5, 0.2875]], "relaxed_in": "r²SCAN+rVV10", "starting_structure": "a calculated one from the Alexandria database"}, "ground_state": {"method": "r²SCAN+rVV10", "program": "dft", "energy_above_hull_meV_per_atom": 74}, "notes_on_the_results": {"notes": ["By their coarse meshes of k-points, the list's energies can be several meV off.", "The magnetic order is undecided, since the lowest states are too close to rank with confidence. One of them has a net moment of 6.0 μB per formula unit, and the values are for another. Spins are parallel out to 7.28 Å, and opposed in all of the Np–Np pairs at 8.17 Å and in all of the Pa–Pa pairs at 8.17 Å. The spins form alternating (001) layers, 7.8 Å apart.", "This is the lowest state found from 12 collinear starts. The list's distances and energies, per Pa or Np atom, are from rougher runs with fewer k-points, on the structure relaxed from parallel spins. With the full k-points, and relaxed only where that promised a gain, this state lies 0.2 meV per Pa or Np atom below parallel spins. Relaxing this order promised next to no gain, so its structure is the one to which the parallel start relaxed. The list leaves out further states, from +43 up.", "Spin–orbit coupling takes the ground state's density of states at the Fermi level from 0.36 to 0.49 per eV per atom."]}}